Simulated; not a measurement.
{"formula": "VMo3Ga2C2", "space_group": "P3m1", "property": "magnetocrystalline anisotropy and orbital moments", "method": {"name": "r²SCAN with spin–orbit coupling, in the projected form, by second variation, summed by tetrahedra", "program": "dft", "known_error": "On 20 ferromagnetic metals in our tests, given their measured structures and orders, it had the measured easy direction for 16 and the anisotropy constant within a factor of two for 10, but another order can reverse its sign. r²SCAN has no unique form for spins that can tilt. On 60 random magnets with small cells, in the DFT code but with smearing, older PAW data and coarser k-meshes, the spin–orbit part in its multicollinear form, which we trust less, differed from the projected form's by a median of 21%, and had the other sign for 6. In the projected form, second variation came within 10% of self-consistent runs for 56 of the 58 of those that had both."}, "notes": ["The anisotropy is for 0 K, and includes the dipolar energy. We haven't tested the orbital moments against measurements.", "An element's sites are numbered as they come in the structure."], "caution": "Some of these results are doubtful; see the notes after them.", "structure": {"cell": {"a": 3.02, "c": 13.03}, "sites": [["V", "1a", 0, 0, 0], ["Mo", "1a", 0, 0, 0.3196], ["Mo", "1b", "1/3", "2/3", 0.5025], ["Mo", "1b", "1/3", "2/3", 0.8284], ["Ga", "1a", 0, 0, 0.665], ["Ga", "1b", "1/3", "2/3", 0.1574], ["C", "1c", "2/3", "1/3", 0.411], ["C", "1c", "2/3", "1/3", 0.9207]], "relaxed_in": "r²SCAN", "starting_structure": "a calculated one from the Open Quantum Materials Database"}, "values": {"anisotropy_constant_MJ_per_m3": 0.066, "anisotropy_energy_meV_per_magnetic_atom": 0.043, "easy_axis": "c", "direction_is_clear_of_the_k_point_error": false, "spin_magnetisation_T": 0.06, "orbital_moments_μB": {"spins along c": {"V": 0.004, "Mo3": 0.005}, "spins along a": {"V": 0.006, "Mo3": 0.005}}}, "ground_state": {"method": "r²SCAN", "program": "dft", "energy_above_hull_meV_per_atom": 42, "magnetic_order": "ferromagnetic", "kind_of_order_is_decided_in_this_method": false}, "notes_on_the_results": {"notes": ["Spin–orbit coupling is added to the collinear state by second variation. In r²SCAN the spin moments within atomic spheres are V 0.36, Mo3 0.06, C2 −0.03 μB.", "The easy axis comes out as c. Spins at right angles to it, along a, cost 0.043 meV per magnetic atom more, so K = 0.066 MJ/m³, to within about 0.074 from the k-points and how they are summed. K is too near its error, so which direction is easier isn't settled.", "In meV per magnetic atom, the energy along a less that along c is made of −0.019 from spin–orbit coupling in second variation with smearing, +0.064 from removing the smearing and −0.002 from the dipolar fields between the atoms (without a sample's shape). Half the change in each element's spin–orbit energy is V −0.003, Mo −0.011, Ga −0.002, C +0.000. That splits what two elements cause together equally between them, and would add up to the first part if second order were exact. The shares leave out what removing the smearing adds, so they are at best a rough guide to which element causes the anisotropy.", "Orbital moments are means over a site's atoms, projected on orthogonalised (Löwdin) atomic orbitals, in second variation, and positive where parallel to the atom's spin.", "The anisotropy field 2|K|/M would be 2.87 T and the hardness 4.97, but no field, magnetic hardness or energy product is given as a value, since K's sign isn't settled.", "The dipolar part is summed over the spin density of the run without spin–orbit coupling. It leaves out each atom's field on itself, taking an atom to be all the points that lie nearest to it.", "In its projected form, r²SCAN sees the spin density only along the direction that is being tested, so a tilt of the spins away from that direction has no exchange field.", "The finest k-mesh has 11,664 points. The directions' energies are summed on it by tetrahedra, which have no smearing but converge more slowly with the k-mesh. The density, the spin and orbital moments and the elements' shares have a Gaussian smearing of 0.1 eV. The PAW data and the cutoff, of 495 eV, are the defaults of the DFT code.", "The remaining notes are on the crystal's structure and ground state.", "The magnetic order is undecided, since the lowest states are too close to rank with confidence. DFT often gives a metal weak moments that the real one lacks, so this one's may not be real."]}, "run_times": {"this_property": ["r²SCAN single point (8 atoms, 432 k-points, spin-polarised): 16 s on 4 vCPUs (Intel Xeon).", "NumPy and SciPy, dipolar sum over the spin density: 3 s on 4 vCPUs (Intel Xeon).", "r²SCAN single point with force-theorem magnetic anisotropy, continued from the converged state, 2 runs (8 atoms, 432 k-points, spin-polarised): 2.2 min (3,456-point k-mesh for the non-self-consistent bands) and 8.2 min (11,664-point k-mesh for the non-self-consistent bands) on 4 vCPUs (Intel Xeon).", "Together these used 43 vCPU-minutes."]}}